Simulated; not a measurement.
{"formula": "Sr2SnS4", "space_group": "P2_1/c", "property": "Mössbauer parameters", "of": {"nucleus": "119Sn"}, "method": {"name": "r²SCAN+rVV10", "program": "dft", "known_error": "In our tests its isomer shifts missed 27 measured ones by 0.12 mm/s on average, and its splittings were typically a quarter off, and too large for tin(II)."}, "notes": ["The parameters are for atoms at rest. Velocities are for the γ ray of 23.87 keV. The splitting has the sign of eQVzz, for the excited level's tabulated quadrupole moment Q of −132 mb (Stone, IAEA, INDC(NDS)-0833, 2021).", "The isomer shift is against CaSnO₃ or SnO₂, from the density at the nucleus by a straight line that is fitted to the measured shifts of 27 sites. How well it ranks similar crystals hasn't been tested.", "Spin–orbit coupling is left out, which can move the gradients at and beside Sn. In our tests it moved some heavy elements' by next to nothing, and Bi's in Bi₂Se₃ by over half.", "The remaining notes are on the crystal's structure and ground state.", "The gap in r²SCAN+rVV10 is typically 20 to 30% too narrow, by our tests."], "caution": "The crystal's structure or ground state is in some doubt; see the notes after the results.", "values": {"sites": {"Sn": {"isomer_shift_mm_per_s": 1.28, "quadrupole_splitting_mm_per_s": 0.47, "Vzz_1e21_V_per_m2": -5.21, "asymmetry": 0.75, "Vzz_axis": "at 20° to its shortest bond (to S)"}}}, "structure": {"cell": {"a": 8.367, "b": 8.15, "c": 11.458, "beta": 111.38}, "sites": [["Sr", "4e", 0.0462, 0.2184, 0.3621], ["Sr", "4e", 0.4518, 0.1362, 0.1781], ["Sn", "4e", 0.2938, 0.6863, 0.9815], ["S", "4e", 0.0694, 0.6192, 0.4198], ["S", "4e", 0.2349, 0.0227, 0.6075], ["S", "4e", 0.2723, 0.597, 0.7774], ["S", "4e", 0.4306, 0.1887, 0.9093]], "relaxed_in": "r²SCAN+rVV10", "starting_structure": "a guess, made by putting other elements into another crystal's structure, and relaxing or resizing it with learned potentials"}, "ground_state": {"method": "r²SCAN+rVV10", "program": "dft", "energy_above_hull_meV_per_atom": 46, "magnetic_order": "none"}, "notes_on_the_results": {"notes": ["By Löwdin's projections, Sn's valence shell holds 1.11 s and 2.03 p electrons, of which the p orbital along the axis of Vzz holds 0.68 electrons, and the two across it 0.67 each on average. These counts move charge from anions to cations, so they compare only between sites with like neighbours, and to about 0.03 electron. In our tests an imbalance of under 0.2 electron followed the gradient poorly. In a few test crystals an s electron was worth about +3.6 mm/s of shift, and a p electron −0.4.", "The remaining notes are on the crystal's structure and ground state.", "Another structure of this formula, a measured one (COD 1536641) in space group Ama2, lies 26 meV per atom below the crystal."]}, "run_times": {"this_property": ["r²SCAN+rVV10 single point with electric field gradients (28 atoms, 60 k-points): 24 s on 16 vCPUs (Intel Xeon).", "r²SCAN+rVV10 single point (28 atoms, 60 k-points): 25 s on 16 vCPUs (AMD EPYC).", "Together these used 13 vCPU-minutes."]}}